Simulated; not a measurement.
{"series": "Guests making the same hops into vacancies of amorphous TiB₂, in which only the guest changes", "guest": "W", "host": "amorphous TiB₂", "what": "One W atom on a site of Ti, hopping into a vacancy of that site's element beside it. A real glass needn't diffuse by vacancies, which can close up, above all when it's warm.", "method": "Plane-wave PAW DFT in our DFT code, in neutral cells at the host's own lattice, with a Gaussian smearing of 0.1 eV and no vibrational terms. r²SCAN relaxed the atoms to about 0.025 eV/Å, and ran climbing-image elastic bands to 0.06, at the one k-point (¼, ¼, ¼) and without the program's default test that a top has only one unstable direction. Its energies are single points with a search for lower electronic states, on a shifted 2×2×2 mesh, with a smooth cutoff centred on 510 eV, and are extrapolated to no smearing. PBEsol and RPBE have the same structures, scaled to the host's volume in that functional, with no relaxation or search of their own, so a very low barrier can come out negative. They start from r²SCAN's state, or for a foreign guest from V to Ni afresh, with a moment on it.", "search": "The learned potential PET-MAD-S 1.6 tried 24 random vacancies, each with up to three of its nearest like atoms. 24 stayed open at both ends of a hop with a barrier, and each took its easiest such hop. r²SCAN ran 12 of them for the host's own atom, and these are among those that it confirmed. So they aren't a fair sample of all its sites, and probably favour that atom over a guest. A guest starts from that atom's band. The potential also relaxed three bowed paths for it, and r²SCAN ran the lowest that went another way, if that was about as low. Other neighbours' hops, and the vacancy's way back round the guest, weren't tried.", "definitions": "The substitution energy is that of exchanging a host atom for the guest, with both elements as reservoirs. It and the binding count from any lower state to which the host relaxed once its atom was put back (host_settled_by_eV). A vacancy's formation energy is against its own element too. The binding is positive where the guest makes the vacancy cheaper to form. The barrier is the path's top over its start. The activation over the host's own atom is the guest's barrier, less that atom's on the same hop and less the binding. An element's reference is its crystal, relaxed in each functional: body-centred cubic W; hexagonal close-packed Ti. A rate is (kT/h) exp(−barrier/kT), with that prefactor assumed, for a guest that is already at the start. It ignores the hop back, and so is no rate of diffusion. Neighbours lie within 0.45 Å of the sum of the two covalent radii. Charges and volumes are Bader's, and are null where the program warned of unstable basins at or beside the guest, and for Be, whose charges proved erratic. Moments are Hirshfeld's, and in a host that is otherwise no magnet a small one on the cell alone may be an artefact. atoms_near lists those within 3.6 Å of the guest, by their x, y and z from it in Å. band is at the one k-point, and gives each image's distance of the guest from its start in Å, and its energy in eV. Of the other bands, an unfinished one was usually stopped as too high, so its top is no saddle, and one to no well ends under 0.05 eV below its top. band's_warnings are the program's own codes. estimated_change_at_a_relaxed_volume_eV comes from the pressures and the bulk modulus, and isn't included in any value.", "lab_check": "This sort of host hasn't been checked. In metallic glasses, changes between guests in the main method's mean activation over the host's own atom missed those in measured activation energies of diffusion by 105% of their size.", "known_errors": "Sites differ, and one guest's barriers in one host scatter by a median 60% of their mean. A missed path leaves a barrier too high. Twice as many bowed paths from another seed moved 48 barriers by a mean of 0.000 eV (0.0% of their mean size). Going from the one k-point to the mesh moved 1309 barriers of voids and vacancies by a mean of 0.05 eV (5% of their mean size), and a 3×3×3 mesh then moved 16 voids' barriers by a mean of 0.02 eV (1% of their mean size). VASP's r²SCAN, on the same structures, differed from 23 barriers by a mean of 0.005 eV (0.5% of their mean size). The test of a top's order left 13 voids' barriers unchanged, 12 of them in metallic glasses. Three more, in trial cells of nitrides, gave no comparison, as the repeat found a lower start. No larger cell was tried.", "the_host": {"cells": "3 periodic cells with no surface, chosen from four or five for a low energy and no strong Bragg peak, though so small a cell can be partly ordered or demixed. Learned potentials quenched them from the melt (NEP89, under 1 GPa, at about 100 and 500 K/ps). The learned PET-MAD-S 1.6 annealed each briefly and kept whichever of 450 or more local disturbances, swaps of unlike atoms among them, lowered it, and r²SCAN relaxed it to about zero stress. Such a glass can still settle further, and a deposited film can be more porous, less pure or crystalline.", "atoms_in_a_cell": {"B": 80, "Ti": 40}, "in_r²SCAN_without_spin": {"density_g_cm3": 4.17, "one_cell's_rough_bulk_modulus_GPa": 210, "states_at_the_Fermi_level_per_eV_and_atom": 0.28, "mean_Bader_charges_e": {"B": -0.72, "Ti": 1.43}}}, "over_the_hops": {"on_Ti_sites": {"substitution_energy_eV": {"count": 4, "mean": {"r²SCAN": 1.37, "PBEsol": 1.21, "RPBE": 1.19}, "r²SCAN's_range": [1.2, 1.59], "r²SCAN's_standard_error": 0.08, "methods'_agreement_beyond_0.05_eV": {"on_each_member's_sign": {"agree": 4, "disagree": 0}, "on_each_pair's_order": {"agree": 5, "disagree": 0, "too_close_to_tell": 1}}}, "binding_to_the_vacancy_eV": {"count": 4, "mean": {"r²SCAN": 0.04, "PBEsol": 0.05, "RPBE": 0.03}, "r²SCAN's_range": [-0.03, 0.08], "r²SCAN's_standard_error": 0.02, "methods'_agreement_beyond_0.05_eV": {"on_each_member's_sign": {"agree": 2, "disagree": 0, "too_close_to_tell": 2}, "on_each_pair's_order": {"agree": 3, "disagree": 0, "too_close_to_tell": 3}}}, "barrier_eV": {"count": 4, "mean": {"r²SCAN": 2.66, "PBEsol": 2.63, "RPBE": 2.56}, "r²SCAN's_range": [3.1], "r²SCAN's_standard_error": 0.2, "methods'_agreement_beyond_0.05_eV": {"on_each_member's_sign": {"agree": 4, "disagree": 0}, "on_each_pair's_order": {"agree": 5, "disagree": 0, "too_close_to_tell": 1}}}, "activation_over_the_host's_own_atom_eV": {"count": 4, "mean": {"r²SCAN": 0.91, "PBEsol": 0.85, "RPBE": 0.86}, "r²SCAN's_range": [1.11], "r²SCAN's_standard_error": 0.09, "methods'_agreement_beyond_0.05_eV": {"on_each_member's_sign": {"agree": 4, "disagree": 0}, "on_each_pair's_order": {"agree": 4, "disagree": 1, "too_close_to_tell": 1}}}}}, "hops": [{"hop": 1, "cell": 2, "between_sites_of": "Ti", "barrier_eV": {"r²SCAN": 2.87, "PBEsol": 2.8, "RPBE": 2.76}, "end_over_start_eV": {"r²SCAN": 0.55, "PBEsol": 0.53, "RPBE": 0.61}, "substitution_energy_eV": {"r²SCAN": 1.35, "PBEsol": 1.2, "RPBE": 1.17}, "binding_to_the_vacancy_eV": {"r²SCAN": 0.06, "PBEsol": 0.07, "RPBE": 0.06}, "activation_over_the_host's_own_atom_eV": {"r²SCAN": 1.11, "PBEsol": 1.02, "RPBE": 1.06}, "barrier_of_the_host's_own_atom_eV": {"r²SCAN": 1.7, "PBEsol": 1.71, "RPBE": 1.64}, "vacancy's_formation_energy_with_no_guest_eV": {"r²SCAN": 2.41, "PBEsol": 2.81, "RPBE": 2.27}, "log10_of_the_hop's_rate_per_s": {"100 °C": {"r²SCAN": -25.9, "PBEsol": -24.9, "RPBE": -24.3, "spread": 1.6}, "400 °C": {"r²SCAN": -8.3, "PBEsol": -7.8, "RPBE": -7.5, "spread": 0.8}}, "in_r²SCAN": {"with_no_vacancy": {"distance_from_the_site_Å": 0.1, "neighbours": {"B": {"count": 9, "shortest_Å": 2.23, "mean_Å": 2.38}, "Ti": {"count": 8, "shortest_Å": 2.69, "mean_Å": 3.07}}, "charge_e": 0.66, "volume_Å³": 14.9, "moment_μB": 0.0, "cell's_moment_μB": 0.4}, "at_the_start": {"neighbours": {"B": {"count": 9, "shortest_Å": 2.21, "mean_Å": 2.36}, "Ti": {"count": 7, "shortest_Å": 2.89, "mean_Å": 3.16}}, "charge_e": 0.91, "volume_Å³": 15.1, "moment_μB": 0.0, "atoms_near": "B -1.28 1.20 -1.34; B 0.27 -2.18 0.55; B -0.69 -1.29 1.73; B 1.37 1.11 1.46; B 2.28 0.15 0.27; B -0.11 2.01 1.21; B 1.85 -1.48 -0.09; B -2.05 -0.41 -1.22; B -1.58 2.23 0.12; Ti -1.99 -2.09 0.10; Ti 0.62 -2.36 -1.83; Ti -0.19 0.42 3.01; Ti 1.69 -1.24 2.21; B 1.44 2.66 0.61; B 2.52 1.72 -0.63; Ti 0.78 2.25 -2.18; Ti -0.53 -0.14 -3.21; B -1.83 -1.89 -2.28"}, "at_the_top": {"neighbours": {"B": {"count": 8, "shortest_Å": 2.14, "mean_Å": 2.35}, "Ti": {"count": 5, "shortest_Å": 2.71, "mean_Å": 3.07}}, "charge_e": 0.88, "volume_Å³": 14.9, "moment_μB": 0.0, "atoms_near": "B 0.19 0.72 -2.01; B 0.98 1.81 0.60; B -0.27 -0.92 -1.98; B 0.39 -1.75 1.30; B -0.50 2.10 -0.54; B 2.25 0.68 0.66; B -2.04 1.53 0.21; Ti -0.95 -2.47 -0.59; Ti 1.06 0.08 2.53; B 1.32 -2.51 0.00; B -1.33 -2.12 1.63; Ti -0.74 2.33 1.91; B -2.76 -1.63 0.72; Ti -2.16 1.15 -2.20; B 3.26 -0.22 -0.51; B -3.32 0.18 -0.14; B -2.95 -1.10 -1.26; B 2.53 2.29 -0.04; Ti 2.83 -1.43 1.46; B -2.74 1.20 1.85; B -1.83 -1.00 -2.83"}, "moving_most_across_the_top": "the guest", "at_the_end": {"neighbours": {"B": {"count": 12, "shortest_Å": 2.25, "mean_Å": 2.43}, "Ti": {"count": 4, "shortest_Å": 2.6, "mean_Å": 2.89}}, "charge_e": 0.91, "volume_Å³": 13.7, "moment_μB": 0.0}, "jump_Å": 2.18, "neighbours_left_behind": 9, "other_atoms_that_moved_over_1_Å": ["B 1.3", "B 1.3"], "band": [[0.0, 0.0], [0.1, 0.18], [0.2, 0.24], [0.7, 1.87], [1.3, 2.84], [2.0, 1.61], [2.2, 1.14], [2.2, 0.72]], "moved_with_spin": false, "rise_in_the_cell's_pressure_from_start_to_top_GPa": 0.29, "estimated_change_at_a_relaxed_volume_eV": {"barrier": 0.01}}, "notes_on_the_results": {"doubts": ["At the end, a host atom lies over 1 Å from its place in the hop of the host's own atom."]}}, {"hop": 2, "cell": 2, "between_sites_of": "Ti", "barrier_eV": {"PBEsol": 2.19, "RPBE": 2.2}, "end_over_start_eV": {"r²SCAN": 0.75, "PBEsol": 0.71, "RPBE": 0.77}, "substitution_energy_eV": {"r²SCAN": 1.59, "PBEsol": 1.42, "RPBE": 1.39}, "binding_to_the_vacancy_eV": {"r²SCAN": 0.08, "PBEsol": 0.09, "RPBE": 0.06}, "activation_over_the_host's_own_atom_eV": {"PBEsol": 0.63, "RPBE": 0.64}, "barrier_of_the_host's_own_atom_eV": {"r²SCAN": 1.49, "PBEsol": 1.47, "RPBE": 1.5}, "vacancy's_formation_energy_with_no_guest_eV": {"r²SCAN": 3.32, "PBEsol": 3.61, "RPBE": 3.05}, "log10_of_the_hop's_rate_per_s": {"100 °C": {"r²SCAN": -17.4, "PBEsol": -16.7, "RPBE": -16.9, "spread": 0.7}, "400 °C": {"r²SCAN": -3.6, "PBEsol": -3.3, "RPBE": -3.4, "spread": 0.3}}, "in_r²SCAN": {"with_no_vacancy": {"distance_from_the_site_Å": 0.2, "neighbours": {"B": {"count": 9, "shortest_Å": 2.28, "mean_Å": 2.41}, "Ti": {"count": 7, "shortest_Å": 2.78, "mean_Å": 3.04}}, "volume_Å³": 15.0, "moment_μB": 0.0, "cell's_moment_μB": 0.3}, "at_the_start": {"neighbours": {"B": {"count": 10, "shortest_Å": 2.28, "mean_Å": 2.44}, "Ti": {"count": 7, "shortest_Å": 2.7, "mean_Å": 3.14}}, "charge_e": 0.8, "volume_Å³": 14.8, "moment_μB": 0.0, "cell's_moment_μB": 0.5}, "at_the_top": {"neighbours": {"B": {"count": 8, "shortest_Å": 2.13, "mean_Å": 2.41}, "Ti": {"count": 6, "shortest_Å": 3.02, "mean_Å": 3.25}}, "charge_e": 0.89, "volume_Å³": 17.4, "moment_μB": 0.3, "cell's_moment_μB": 0.2, "moment's_size_in_each_method_μB": {"r²SCAN": 0.3, "PBEsol": 0.0, "RPBE": 0.0}, "atoms_near": "B -0.13 -0.25 -2.11; B 1.09 1.75 -0.53; B 0.24 0.67 2.02; B -0.25 -1.82 -1.45; B 1.85 1.23 1.00; B 2.38 0.63 -0.63; B 0.43 -0.98 2.47; B -2.78 0.22 0.80; Ti -2.57 -1.13 -1.11; Ti -1.77 -1.00 2.26; Ti 0.18 2.88 1.15; B -2.91 1.11 -0.62; Ti 1.42 1.36 -2.64; B -0.07 -2.58 2.17; B -1.06 -1.28 -3.03; B -0.64 1.77 2.96; Ti -1.26 -3.26 0.34; Ti -1.93 0.92 -2.79; B 0.75 -3.16 -1.36; B 0.73 3.19 -1.31"}, "moving_most_across_the_top": "the guest", "at_the_end": {"neighbours": {"B": {"count": 10, "shortest_Å": 2.13, "mean_Å": 2.45}, "Ti": {"count": 6, "shortest_Å": 3.04, "mean_Å": 3.37}}, "charge_e": 0.96, "volume_Å³": 16.9, "moment_μB": 0.0}, "jump_Å": 3.06, "neighbours_left_behind": 11, "other_atoms_that_moved_over_1_Å": [], "band": [[0.0, 0.0], [0.2, 0.07], [0.5, 0.57], [1.0, 1.23], [1.3, 1.38], [1.8, 2.41], [2.4, 1.38], [2.5, 0.85], [2.7, 0.88], [3.0, 0.72], [3.1, 0.66]], "moved_with_spin": false, "rise_in_the_cell's_pressure_from_start_to_top_GPa": -0.17, "estimated_change_at_a_relaxed_volume_eV": {"barrier": 0.0}}}, {"hop": 3, "cell": 3, "between_sites_of": "Ti", "barrier_eV": {"r²SCAN": 2.44, "PBEsol": 2.21, "RPBE": 2.28}, "end_over_start_eV": {"r²SCAN": 0.03, "PBEsol": -0.12, "RPBE": 0.0}, "substitution_energy_eV": {"r²SCAN": 1.33, "PBEsol": 1.16, "RPBE": 1.15}, "binding_to_the_vacancy_eV": {"r²SCAN": 0.03, "PBEsol": 0.05, "RPBE": 0.03}, "activation_over_the_host's_own_atom_eV": {"r²SCAN": 0.9, "PBEsol": 0.64, "RPBE": 0.79}, "barrier_of_the_host's_own_atom_eV": {"r²SCAN": 1.51, "PBEsol": 1.51, "RPBE": 1.46}, "vacancy's_formation_energy_with_no_guest_eV": {"r²SCAN": 3.97, "PBEsol": 4.35, "RPBE": 3.72}, "log10_of_the_hop's_rate_per_s": {"100 °C": {"r²SCAN": -20.1, "PBEsol": -16.9, "RPBE": -17.9, "spread": 3.2}, "400 °C": {"r²SCAN": -5.1, "PBEsol": -3.4, "RPBE": -3.9, "spread": 1.7}}, "in_r²SCAN": {"with_no_vacancy": {"distance_from_the_site_Å": 0.0, "neighbours": {"B": {"count": 9, "shortest_Å": 2.2, "mean_Å": 2.35}, "Ti": {"count": 8, "shortest_Å": 2.87, "mean_Å": 3.16}}, "charge_e": 0.91, "volume_Å³": 14.1, "moment_μB": 0.0}, "at_the_start": {"neighbours": {"B": {"count": 9, "shortest_Å": 2.17, "mean_Å": 2.34}, "Ti": {"count": 7, "shortest_Å": 2.82, "mean_Å": 3.18}}, "charge_e": 0.96, "volume_Å³": 14.3, "moment_μB": 0.0, "atoms_near": "B 1.41 0.83 -1.43; B -2.06 0.76 -0.33; B -0.91 2.03 -0.30; B -2.11 -0.92 0.01; B 1.60 -0.92 -1.40; B 0.69 -0.79 2.11; B 1.48 0.71 1.72; B 0.14 1.82 -1.65; B -1.86 -0.68 -1.72; Ti -0.17 -2.39 -1.48; Ti 1.60 -2.35 0.62; B -0.83 0.09 3.01; Ti 3.11 0.50 -0.09; Ti -1.44 -2.02 2.01; Ti 0.01 0.01 -3.22; B -0.50 1.84 2.85; Ti -2.83 0.67 1.88; B 2.50 0.11 -2.49; Ti -2.05 1.57 -2.40; B -0.54 -3.51 0.48"}, "at_the_top": {"neighbours": {"B": {"count": 10, "shortest_Å": 2.14, "mean_Å": 2.38}, "Ti": {"count": 4, "shortest_Å": 3.02, "mean_Å": 3.3}}, "charge_e": 0.97, "volume_Å³": 15.3, "moment_μB": 0.0, "atoms_near": "B -1.73 0.48 -1.17; B 1.63 -1.01 0.99; B 0.74 -1.08 -1.85; B -1.21 1.93 -0.04; B -0.71 0.60 2.17; B -0.32 0.30 -2.33; B -1.11 -1.16 -1.79; B 0.96 1.07 1.95; B 0.50 -2.15 1.56; B -0.95 -1.22 2.22; B 2.47 0.35 1.63; Ti -2.82 -0.42 1.00; B -1.99 1.76 1.51; Ti 2.88 -0.80 -0.86; B 1.82 2.47 1.32; B -2.27 -2.29 -1.06; Ti -1.01 2.49 -2.15"}, "moving_most_across_the_top": "the guest", "at_the_end": {"neighbours": {"B": {"count": 12, "shortest_Å": 2.32, "mean_Å": 2.44}, "Ti": {"count": 5, "shortest_Å": 2.79, "mean_Å": 3.03}}, "charge_e": 0.95, "volume_Å³": 13.8, "moment_μB": 0.0}, "jump_Å": 2.94, "neighbours_left_behind": 11, "other_atoms_that_moved_over_1_Å": [], "band": [[0.0, 0.0], [0.3, 0.73], [0.9, 1.07], [1.0, 1.1], [1.5, 2.28], [2.4, 1.21], [2.9, 0.23], [2.9, -0.07]], "moved_with_spin": false, "rise_in_the_cell's_pressure_from_start_to_top_GPa": -0.26, "estimated_change_at_a_relaxed_volume_eV": {"barrier": -0.01}}}, {"hop": 4, "cell": 3, "between_sites_of": "Ti", "barrier_eV": {"r²SCAN": 3.1, "PBEsol": 3.31, "RPBE": 2.98}, "end_over_start_eV": {"r²SCAN": 0.3, "PBEsol": 0.26, "RPBE": 0.29}, "substitution_energy_eV": {"r²SCAN": 1.2, "PBEsol": 1.05, "RPBE": 1.04}, "binding_to_the_vacancy_eV": {"r²SCAN": -0.03, "PBEsol": -0.03, "RPBE": -0.03}, "activation_over_the_host's_own_atom_eV": {"r²SCAN": 0.97, "PBEsol": 1.09, "RPBE": 0.94}, "barrier_of_the_host's_own_atom_eV": {"r²SCAN": 2.16, "PBEsol": 2.25, "RPBE": 2.08}, "vacancy's_formation_energy_with_no_guest_eV": {"r²SCAN": 3.67, "PBEsol": 3.9, "RPBE": 3.43}, "log10_of_the_hop's_rate_per_s": {"100 °C": {"r²SCAN": -29.0, "PBEsol": -31.8, "RPBE": -27.4, "spread": 4.4}, "400 °C": {"r²SCAN": -10.1, "PBEsol": -11.7, "RPBE": -9.2, "spread": 2.5}}, "in_r²SCAN": {"with_no_vacancy": {"distance_from_the_site_Å": 0.1, "neighbours": {"B": {"count": 8, "shortest_Å": 2.27, "mean_Å": 2.33}, "Ti": {"count": 8, "shortest_Å": 2.75, "mean_Å": 3.03}}, "charge_e": 0.66, "volume_Å³": 14.9, "moment_μB": 0.0}, "at_the_start": {"neighbours": {"B": {"count": 8, "shortest_Å": 2.23, "mean_Å": 2.32}, "Ti": {"count": 7, "shortest_Å": 2.76, "mean_Å": 3.06}}, "charge_e": 0.78, "volume_Å³": 15.2, "moment_μB": 0.0, "atoms_near": "B 1.65 1.49 0.09; B -0.60 -0.89 1.99; B -1.05 -1.92 0.67; B -0.24 0.00 -2.28; B -1.80 0.46 -1.44; B 0.81 -1.30 -1.79; B 0.39 -2.31 -0.42; B -1.74 1.71 -0.16; Ti 1.66 0.32 2.18; Ti -1.49 -1.87 -1.62; Ti 1.99 0.62 -2.12; B -2.02 1.53 1.57; Ti 0.09 2.47 -1.68; Ti -2.98 -0.46 0.70; Ti 2.64 -1.89 -0.49; Ti 0.99 -2.63 1.91; B 1.41 3.25 0.23"}, "at_the_top": {"neighbours": {"B": {"count": 9, "shortest_Å": 2.14, "mean_Å": 2.46}, "Ti": {"count": 4, "shortest_Å": 2.59, "mean_Å": 2.92}}, "charge_e": 0.86, "volume_Å³": 15.3, "moment_μB": 0.0, "atoms_near": "B -1.91 0.57 0.75; B 2.00 0.35 -0.89; B -0.18 -1.92 1.12; B -1.71 0.77 -1.24; B -1.55 2.03 0.12; Ti 2.13 -1.13 0.95; B 1.24 0.52 2.23; B -0.34 -2.61 -0.34; B 1.53 2.05 -0.82; B -1.44 -0.58 -2.34; Ti -1.03 -0.53 2.68; Ti 0.25 1.36 -2.74; Ti -2.69 -1.55 -0.18; B 0.07 -1.07 -3.20; B 0.41 3.22 -1.19; B -0.68 3.46 0.14; B -3.26 0.12 1.49"}, "moving_most_across_the_top": "the guest", "at_the_end": {"neighbours": {"B": {"count": 9, "shortest_Å": 2.21, "mean_Å": 2.35}, "Ti": {"count": 7, "shortest_Å": 2.82, "mean_Å": 3.2}}, "charge_e": 1.01, "volume_Å³": 14.6, "moment_μB": 0.0}, "jump_Å": 2.8, "neighbours_left_behind": 11, "other_atoms_that_moved_over_1_Å": [], "band": [[0.0, 0.0], [0.3, 0.63], [0.8, 2.15], [1.5, 3.18], [2.1, 2.15], [2.7, 0.65], [2.8, 0.41]], "moved_with_spin": false, "rise_in_the_cell's_pressure_from_start_to_top_GPa": 0.85, "estimated_change_at_a_relaxed_volume_eV": {"barrier": 0.01}}}], "run_times": ["r²SCAN relaxations and elastic bands in our DFT code, for a hop into a vacancy, 4 runs (119 atoms): 24 to 36 s each on one H200.", "searches for lower electronic states, and single points in r²SCAN, PBEsol and RPBE, in our DFT code, 6 runs (119 to 120 atoms): 23 to 74 s each on one H200.", "a search for paths on the learned potential PET-MAD-S 1.6, 4 runs (119 atoms): 650 to 729 s each on 4 vCPUs (AMD EPYC).", "r²SCAN relaxations and elastic bands in our DFT code, for a hop into a vacancy, 4 runs (119 atoms): 27 to 42 s each on one H100.", "searches for lower electronic states, and single points in r²SCAN, PBEsol and RPBE, in our DFT code, 9 runs (119 to 120 atoms): 25 to 80 s each on one H100.", "r²SCAN relaxations in our DFT code, of a guest on the host's site, 4 runs (120 atoms): 54 to 148 s each on 8 vCPUs (AMD EPYC, Intel Xeon).", "r²SCAN relaxation of an element's crystal in our DFT code, 2 runs (1 to 2 atoms): 9 to 12 s each on 8 vCPUs (AMD EPYC).", "PBEsol relaxation of an element's crystal in our DFT code, 2 runs (1 to 2 atoms): 7 to 8 s each on 8 vCPUs (AMD EPYC).", "RPBE relaxation of an element's crystal in our DFT code, 2 runs (1 to 2 atoms): 8 s each on 8 vCPUs (AMD EPYC)."]}